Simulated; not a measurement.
{"formula": "Mg2TiGeN4", "space_group": "Pmn2_1", "property": "Seebeck coefficient against doping and temperature", "of": {"carriers": "holes"}, "method": {"name": "Boltzmann equation at a constant relaxation time, on HSE06's bands with spin–orbit coupling, as our own script fitted them to its levels and r²SCAN's", "program": "The DFT code and BoltzTraP2 26.3.1", "known_error": "In our only tests with gaps over 1 eV in r²SCAN, on three oxides and TiCoSb, whose gaps reach 2.2 eV, it fell short of all 14 measured coefficients, typically by a third."}, "notes": ["BoltzTraP2 interpolated the bands from 191 k-points that symmetry leaves distinct, and misses further points near the edges by about 2 meV.", "Each mass is that of one parabolic band with as many holes and the same conductivity or Seebeck coefficient.", "The values without an axis are for grains of all orientations side by side.", "While one sign of carrier conducts, the coefficient depends on how the relaxation time changes with energy, and not on its length. The second set of values has scattering in proportion to the density of states, which in doped crystals missed measurements by more, nearly always falling short, and sometimes had the wrong sign.", "Doping only moves the Fermi level in the static crystal's bands, which is crude at 10²¹ per cm³. Phonon drag and polarons are left out, and whether the crystal can be so doped or so heated isn't calculated.", "The remaining notes are on the crystal's structure and ground state.", "The gap in r²SCAN is typically 20 to 30% too narrow, by our tests."], "values": {"net_doping_per_cm3": [1e+18, 1e+19, 1e+20, 1e+21], "seebeck_coefficient_microvolt_per_K": {"300 K": [612, 414, 226, 92], "600 K": [730, 532, 336, 164], "900 K": [794, 595, 398, 211]}, "seebeck_coefficient_with_scattering_by_density_of_states_microvolt_per_K": {"300 K": [548, 351, 165, 11], "600 K": [645, 447, 251, 73], "900 K": [709, 510, 313, 126]}, "seebeck_coefficient_by_axis_microvolt_per_K": {"a": {"300 K": [600, 402, 212, 66], "600 K": [707, 509, 314, 144], "900 K": [780, 582, 386, 203]}, "b": {"300 K": [625, 427, 238, 114], "600 K": [752, 554, 359, 185], "900 K": [808, 610, 413, 221]}, "c": {"300 K": [614, 416, 228, 94], "600 K": [730, 532, 336, 162], "900 K": [792, 594, 396, 208]}}, "conductivity_over_relaxation_time_1e18_per_ohm_m_s": {"300 K": [0.018, 0.18, 1.7, 14], "600 K": [0.013, 0.13, 1.3, 11], "900 K": [0.0093, 0.092, 0.91, 8.1]}, "conductivity_over_relaxation_time_by_axis_1e18_per_ohm_m_s": {"a": {"300 K": [0.016, 0.16, 1.5, 10], "600 K": [0.01, 0.1, 0.97, 7.3], "900 K": [0.0066, 0.066, 0.65, 5.5]}, "b": {"300 K": [0.012, 0.12, 1.1, 11], "600 K": [0.0098, 0.098, 0.97, 8.8], "900 K": [0.0077, 0.077, 0.76, 7.1]}, "c": {"300 K": [0.025, 0.25, 2.5, 20], "600 K": [0.019, 0.19, 1.8, 15], "900 K": [0.013, 0.13, 1.3, 12]}}, "fermi_level_below_the_valence_band_top_eV": {"300 K": [-0.12, -0.06, 0.01, 0.12], "600 K": [-0.31, -0.19, -0.07, 0.07], "900 K": [-0.53, -0.36, -0.18, 0.02]}, "conductivity_mass_in_electron_masses": {"300 K": [1.6, 1.6, 1.6, 2.1], "600 K": [2.2, 2.2, 2.2, 2.7], "900 K": [3.0, 3.0, 3.1, 3.5]}, "seebeck_mass_in_electron_masses": {"300 K": [2.5, 2.5, 2.6, 3.3], "600 K": [3.1, 3.1, 3.2, 3.5], "900 K": [3.4, 3.4, 3.4, 3.5]}, "highest_power_factor_over_relaxation_time_1e10_W_per_m_K2_s": {"300 K": 12, "600 K": 29, "900 K": 36}, "doping_at_that_power_factor_per_cm3": {"300 K": 1e+21, "600 K": 1e+21, "900 K": 1e+21}, "seebeck_coefficient_at_that_power_factor_microvolt_per_K": {"300 K": 92, "600 K": 164, "900 K": 211}, "with_a_coefficient_of_at_least_100_microvolt_per_K": {"highest_power_factor_over_relaxation_time_1e10_W_per_m_K2_s": {"300 K": 11}, "doping_at_that_power_factor_per_cm3": {"300 K": 8e+20}, "seebeck_coefficient_at_that_power_factor_microvolt_per_K": {"300 K": 101}}, "gap_of_these_bands_eV": 3.98}, "structure": {"cell": {"a": 6.505, "b": 5.762, "c": 5.15}, "sites": [["Mg", "4b", 0.2491, 0.1693, 0], ["Ti", "2a", 0, 0.3417, 0.4941], ["Ge", "2a", 0, 0.6644, 0.991], ["N", "2a", 0, 0.3636, 0.1252], ["N", "2a", 0, 0.6479, 0.6289], ["N", "4b", 0.2439, 0.8161, 0.0894]], "relaxed_in": "r²SCAN", "starting_structure": "a calculated one from the Alexandria database"}, "ground_state": {"method": "r²SCAN", "program": "dft", "energy_above_hull_meV_per_atom": 80, "magnetic_order": "none"}, "notes_on_the_results": {"notes": ["The bands are r²SCAN's, corrected by a fit to HSE06's own levels at 40 k-points. Near the edges the fit misses a point that is left out of it by about 8 meV, on average.", "The bands have a gap of 3.98 eV, against a gap of 3.07 eV in r²SCAN with spin–orbit coupling.", "Within 0.3 eV of their top, the valence bands have maxima at a point near k = (0, 0, 0.43) (2 valleys), at a point near k = (0.5, 0.29, 0.31) (4 valleys, 0.15 eV lower) and at the zone-boundary point k = (0.5, 0.5, 0) (one valley, in one spin–orbit branch, 0.23 eV lower). Here k is in the reciprocal axes of the conventional cell. Valleys with a barrier of under 15 meV between them count as one. Where the coupling parts the spins, a valley that is named for a point may lie beside it.", "The highest power factor is sought among the dopings of 10¹⁷ to 10²¹ per cm³ that give the coefficient the carriers' own sign, and leave the Fermi level within 0.5 eV of the gap. At 300, 600 and 900 K it is still rising at one of those limits. At 300 K its coefficient is under 100 μV/K in size, so the carriers' own conduction of heat would leave a poor thermoelectric."]}, "run_times": {"this_property": ["r²SCAN+SOC single point with band energies, 7 runs (16 atoms, 48 k-points): from 15 s (bands at 10 k-points) to 43 s (bands at 57 k-points) on 16 vCPUs (Intel Xeon), summing to 3.1 min.", "Gaussian-process model of a hybrid's correction to the bands, 3 runs: 1 to 2 s each on 4 vCPUs (AMD EPYC), summing to 4 s.", "HSE06+SOC single point with band energies, 2 runs (16 atoms, 24 k-points, light settings): 3.4 min (bands at 12 k-points) and 4.0 min (bands at 18 k-points) on 16 vCPUs (Intel Xeon).", "BoltzTraP2, band interpolation and Boltzmann transport (16 atoms, 24 bands, 191 irreducible k-points): 6 s on 4 vCPUs (AMD EPYC).", "BoltzTraP2, band interpolation and search for valleys (16 atoms, 24 bands, 191 irreducible k-points): 2 s on 4 vCPUs (AMD EPYC).", "Together these used 2.8 vCPU-hours."]}}